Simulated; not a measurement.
{"formula": "C18H38N4O8", "space_group": "P-1", "property": "refractive index and optical absorption", "method": {"name": "r²SCAN+rVV10 by independent particles, moved to HSE06's gap, without excitons, local fields, phonons or spin–orbit coupling", "program": "dft", "known_error": "In our tests on three crystals of molecules or rare-gas atoms the refractive index was 6 to 9% too high, partly because their relaxed cells are denser than the measured ones."}, "notes": ["Local fields, which are strong in a molecule or a molecular ion, would lower the index most along its bonds, and can halve the birefringence, though they hardly changed a carbonate's.", "The onsets rest on HSE06's gap, which is too narrow in such crystals, and leave out excitons, which lower a real edge and so take back much of that error, or reverse it. In our two tests, that gap lay 0.3 and 0.4 eV above the measured edge of absorption.", "Coordinates of k are in the reciprocal axes of the conventional cell.", "The remaining notes are on the crystal's structure and ground state.", "In a crystal of molecules, the gap in r²SCAN+rVV10 was typically 35 to 45% narrower than by G₀W₀ in our tests."], "values": {"refractive_index_at_long_wavelengths": 1.59, "electronic_permittivity": 2.52, "refractive_index_at_589_nm": 1.6, "refractive_index_at_589_nm_by_polarisation": {"at 31° from c": 1.54, "at 44° from a": 1.6, "at 46° from a": 1.66}, "birefringence_at_long_wavelengths": 0.108, "birefringence_at_589_nm": 0.115, "abbe_number": 65, "onset_of_direct_absorption_at_1_per_μm_eV": 6.82, "onset_above_band_gap_eV": 0.13, "onset_of_direct_absorption_at_10_per_μm_eV": 7.44, "direct_absorption_at_589_nm_per_μm": 0, "efficiency_of_an_ideal_solar_cell_0.5_μm_thick_by_direct_absorption_percent": 0.0}, "structure": {"cell": {"a": 5.758, "b": 7.625, "c": 12.574, "alpha": 76.97, "beta": 81.78, "gamma": 78.29}, "sites": [["C", "2i", 0.0018, 0.2376, 0.0507], ["C", "2i", 0.0787, 0.5563, 0.9578], ["C", "2i", 0.166, 0.8694, 0.8678], ["C", "2i", 0.1834, 0.3787, 0.3667], ["C", "2i", 0.2972, 0.6633, 0.3872], ["C", "2i", 0.3128, 0.5997, 0.1985], ["C", "2i", 0.3484, 0.514, 0.3184], ["C", "2i", 0.4464, 0.81, 0.339], ["C", "2i", 0.4563, 0.7519, 0.1543], ["H", "2i", 0.0015, 0.2029, 0.9706], ["H", "2i", 0.0774, 0.5258, 0.8767], ["H", "2i", 0.1075, 0.7241, 0.3889], ["H", "2i", 0.1233, 0.6548, 0.1927], ["H", "2i", 0.1507, 0.7768, 0.6109], ["H", "2i", 0.184, 0.1964, 0.0736], ["H", "2i", 0.1804, 0.9388, 0.6604], ["H", "2i", 0.1808, 0.1282, 0.4702], ["H", "2i", 0.2119, 0.9462, 0.2214], ["H", "2i", 0.2636, 0.5184, 0.9776], ["H", "2i", 0.3332, 0.6044, 0.472], ["H", "2i", 0.3526, 0.2995, 0.8446], ["H", "2i", 0.3662, 0.4952, 0.1485], ["H", "2i", 0.4063, 0.9193, 0.3848], ["H", "2i", 0.3629, 0.2459, 0.6627], ["H", "2i", 0.4216, 0.8189, 0.0703], ["H", "2i", 0.4617, 0.188, 0.4292], ["H", "2i", 0.4894, 1.0003, 0.1903], ["H", "2i", 0.4663, 0.5553, 0.6758], ["O", "2i", 0.0316, 0.5832, 0.6483], ["O", "2i", 0.0809, 0.9942, 0.7905], ["O", "2i", 0.2136, 0.8929, 0.5919], ["O", "2i", 0.3842, 0.8292, 0.8807], ["N", "2i", 0.2803, 0.2234, 0.43], ["N", "2i", 0.3948, 0.8915, 0.2241]], "relaxed_in": "r²SCAN+rVV10", "starting_structure": "a measured one from the Crystallography Open Database"}, "ground_state": {"method": "r²SCAN+rVV10", "program": "dft", "energy_above_hull_meV_per_atom": 76, "magnetic_order": "none"}, "notes_on_the_results": {"notes": ["Every transition is moved up by 1.27 eV, which makes the least direct gap 6.77 eV, as in HSE06. The band gap in HSE06 is 6.70 eV, and without phonons nothing is absorbed between the two.", "The transition across r²SCAN+rVV10's least direct gap, at the zone-boundary point k = (0.5, 0.5, 0), is forbidden or nearly so: its Kane energy 2|p|²/m is under 0.01 eV. The first transition at that point whose mean Kane energy is 1 eV or more lies 0.70 eV higher.", "Some polarisation reaches 1 per μm at 6.80 eV, and each has done so by 7.01 eV. But they don't all reach it at once until 7.16 eV.", "Up to 14 eV, the mean ε₂, smoothed by 0.1 eV, has peaks of 2.2 at 7.6 eV, 1.1 at 8.8 eV and 1.9 at 10.4 eV.", "The remaining notes are on the crystal's structure and ground state.", "Its volume ends 7% smaller than in the measured structure from which it began. The calculation leaves out thermal and zero-point expansion."]}, "run_times": {"this_property": ["HSE06 single point with band energies (68 atoms, 16 k-points, bands at 5 k-points): 26 s on 32 vCPUs (AMD EPYC).", "r²SCAN+rVV10 single point with independent-particle optics (68 atoms, 36 k-points, 232 bands, k·p interpolation between the k-points): 78 s on 16 vCPUs (AMD EPYC).", "r²SCAN+rVV10 single point with independent-particle optics (68 atoms, 36 k-points, 1 k-point for the optics, 101 empty bands): 29 s on 16 vCPUs (AMD EPYC).", "Together these used 42 vCPU-minutes."]}}